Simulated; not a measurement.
{"formula": "SrYAuTe2S", "space_group": "Cmcm", "property": "band gap under pressure", "method": {"name": "r²SCAN+rVV10, from cells of slightly less and more volume with the shape and atoms relaxed, at 0 K", "program": "dft", "known_error": "In our tests of r²SCAN on nine mostly stiff crystals without moments, the gap's dE/d ln V was on average 1.0 eV from the measured one and its dE/dP 7 meV per GPa, though a soft crystal's error per GPa can be many times that."}, "notes": ["The slopes leave out spin–orbit coupling, which can change them.", "The remaining notes are on the crystal's structure and ground state.", "Without spin–orbit coupling, a narrow gap in r²SCAN+rVV10 of a compound of Sb, Te, Hg or Tl can be too wide as well as too narrow."], "caution": "Some of these results are doubtful; see the notes after them.", "values": {"gap_slope_with_pressure_meV_per_GPa": -48.7, "gap_slope_with_log_volume_eV": 2.55, "least_direct_gap_slope_with_log_volume_eV": 0.95, "hydrostatic_bulk_modulus_GPa": 52.3}, "structure": {"cell": {"a": 4.285, "b": 14.453, "c": 10.531}, "sites": [["Sr", "4c", 0, 0.273, 0.25], ["Y", "4a", 0, 0, 0], ["Au", "4c", 0, 0.5203, 0.25], ["Te", "8f", 0, 0.3512, 0.5578], ["S", "4c", 0, 0.9234, 0.25]], "relaxed_in": "r²SCAN+rVV10", "starting_structure": "a calculated one from the Open Quantum Materials Database"}, "ground_state": {"method": "r²SCAN+rVV10", "program": "dft", "energy_above_hull_meV_per_atom": 98, "band_gap_eV": 0.99, "band_gap_with_spin_orbit_eV": 0.92, "magnetic_order": "none"}, "notes_on_the_results": {"notes": ["With 2% less and more volume (steps of 0.02 in ln V), and the shape and atoms relaxed, the pressure changes by +1.10 and −1.00 GPa, which is a bulk modulus of 52.3 GPa. Each 1% of volume changes a by 0.33%, b by 0.38% and c by 0.29%.", "The r²SCAN+rVV10 gap changes by −51 meV when squeezed and by +51 meV when stretched, so dE/d ln V is 2.55 eV and dE/dP is −48.7 meV per GPa.", "The least direct gap changes by −21 meV when squeezed and by +17 meV when stretched, so its dE/d ln V is 0.95 eV and its dE/dP is −18.1 meV per GPa.", "Its elastic constants didn't settle whether the structure is mechanically stable, and these results are for it with its symmetry kept.", "A slope of under 1 eV in the volume is within the method's error, so even its sign is unsure."]}, "run_times": {"this_property": ["r²SCAN+rVV10 relaxation in a fixed cell, 6 runs (12 atoms, 144 k-points): from 12 s (4 steps) to 20 s (5 steps) on 16 vCPUs (AMD EPYC), summing to 1.7 min.", "r²SCAN+rVV10 single point with band energies, 3 runs (12 atoms, bands at 54 k-points): from 9 s (48 k-points) to 11 s (80 k-points) on 16 vCPUs (AMD EPYC), summing to 31 s.", "Together these used 35 vCPU-minutes."]}}